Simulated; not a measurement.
{"material": "amorphous SiO₂/largely crystalline HfO₂ with an oxide layer of 75% Pa and 25% V", "family": "dipole layers between amorphous silica and largely crystalline hafnia", "design": {"dopant": "V", "codopant": "Pa", "share": 75}, "added_cations_1e14_per_cm2": {"Pa": 5.44, "V": 1.81}, "method": "Learned potentials made this structure. NEP89 quenched the two films, and PET-MAD relaxed them, and then, with every mass set to 25 u, melted the middle of the stack at 5000 K, held it at 3200 K for 4.5 ps, cooled it to 1400 K in 9 ps and then to 100 K, and relaxed it. r²SCAN at 500 eV (PAW, Γ point, dipole correction) then relaxed it for up to 12 steps, towards 0.12 eV/Å. Atoms tagged 0 stayed where the potentials put them, and those tagged 2 moved as one body. The undoped stacks' and crystalline oxides' values were calculated beforehand in the DFT code, with the same PAW files. A threshold shift is the vacuum step of a blank, which is the same stack with a layer of HfO₂, less this stack's.", "check_against_measurements": "This method missed its check: for six elements, differences between mean shifts were 0.32 V off, where 0.25 was allowed and predicting no change gives 0.44. That supports a large change's direction, and not its size. The other quantities are unchecked. No measured shift was compared for Pa. No measured shift was compared for V.", "limits": "There is no silicon channel, gate metal or fixed charge, and the layer was put at the interface by hand. The potentials have no explicit long-range electrostatics. PET-MAD's energies favour large dipoles more than r²SCAN's do, so it probably exaggerates differences between layers. The slab's free faces can set its gap. The melt's height is fixed by an assumed volume for each oxide, which the added thickness mostly repeats.", "note": "This is one small glass. Its step scatters from glass to glass by 0.6 to 1.2 V, depending on the layer, so only the mean of many is a prediction. A state's shares are as the DFT code divides it among the atoms, and another division would give other shares.", "zero_of_the_shifts": "The blank only adds HfO₂ to HfO₂, which should shift nothing, yet its vacuum step lies 0.26 ± 0.05 V from that of the stack with no layer, for an unknown cause. So the zero of these shifts is unsure by about that much, and those from the blank were mostly more negative than the measured ones.", "threshold_shift_of_all_cells_V": {"mean": -0.267, "standard_error": 0.06, "cells": 127, "mean_from_the_stack_with_no_layer": -0.001}, "r2SCAN": {"vacuum_step_hafnia_less_silica_eV": -1.295, "slab_gap_eV": 2.2, "highest_filled_state_shares": {"Si": 0.0, "O": 0.93, "Hf": 0.03, "Pa": 0.03, "V": 0.0}, "lowest_empty_state_shares": {"Si": 0.0, "O": 0.24, "Hf": 0.01, "Pa": 0.05, "V": 0.69}, "threshold_shift_V": -0.571, "largest_force_left_eV_per_angstrom": 0.596, "dopants": {"Pa": {"effective_coordination_number": 5.08, "oxygen_bond_angstrom": 2.144, "share_of_its_oxygens_on_Si": 0.39, "share_of_its_oxygens_on_Hf": 0.48}, "V": {"effective_coordination_number": 3.88, "oxygen_bond_angstrom": 1.721, "share_of_its_oxygens_on_Si": 0.22, "share_of_its_oxygens_on_Hf": 0.33}}, "Si_O_Si_bridges": 41, "oxygens_on_one_Si": 14, "O_O_bonds": 0}, "structure_from_the_learned_potentials": {"cell_angstrom": [10.5, 10.5, 30.0], "elements": "Si O O O O Si O Si O O O O O O O O Si O O O O Si Si O Si Si Si Si O O O O O O O O O Si O O O Si Si O O O Si O Si Si Si Si O O Si O O O O O O O Si Si O O Si Si O Si O O O O O O O Hf O O O O O O Hf Hf Hf Hf Hf Hf Hf O O Hf Hf Hf Hf Hf Hf Hf Hf Hf Hf O O O O O Hf O O O Hf O O Hf O O O O O O O O O O O O O Hf O O Hf O O O O O Hf O O O O O Pa O O O Pa O O O O O O Pa O O O O Pa O O O V Pa O O Pa V O O", "tags": "0000011001100101111111111000100010000001101111100111010010010100111111102211121211121211122221211111122122122111212211122212221222112222111221121111111111111111111111111111", "positions_angstrom": [[9.438, 1.567, 7.387], [3.667, 6.087, 7.546], [10.252, 8.343, 5.767], [7.912, 2.169, 7.54], [0.241, 3.894, 8.668], [0.858, 6.402, 11.264], [8.804, 4.188, 17.121], [0.986, 3.529, 7.295], [6.335, 0.138, 7.302], [4.946, 7.356, 14.901], [6.002, 3.498, 11.148], [3.45, 8.221, 9.07], [4.907, 9.695, 5.41], [1.584, 2.205, 10.463], [9.073, 8.654, 8.266], [0.661, 4.055, 14.408], [7.181, 4.552, 14.193], [4.375, 6.438, 12.541], [10.455, 5.063, 11.048], [6.397, 8.402, 12.923], [2.19, 6.188, 10.378], [7.86, 8.585, 12.181], [7.627, 3.627, 11.383], [1.251, 6.331, 12.837], [9.759, 4.773, 9.619], [6.342, 1.71, 7.657], [2.511, 9.424, 8.48], [1.383, 8.343, 5.97], [8.062, 10.184, 12.264], [2.467, 2.821, 7.417], [5.47, 8.047, 7.35], [5.261, 2.635, 6.841], [8.33, 4.095, 10.003], [9.355, 0.16, 6.606], [1.267, 4.969, 6.621], [10.402, 2.577, 6.531], [9.43, 6.233, 9.007], [3.481, 10.419, 5.822], [10.253, 1.352, 8.781], [1.729, 10.251, 9.606], [5.31, 6.463, 9.529], [2.72, 5.62, 6.3], [2.71, 2.283, 11.618], [8.982, 7.819, 13.051], [6.015, 1.693, 9.236], [5.442, 9.938, 15.154], [1.39, 5.51, 14.258], [7.583, 8.795, 6.021], [6.082, 9.27, 6.486], [5.062, 2.527, 10.183], [6.025, 8.543, 14.519], [9.27, 7.727, 9.624], [2.229, 6.995, 5.536], [10.269, 0.495, 11.248], [9.071, 9.065, 6.677], [2.196, 9.582, 5.251], [7.688, 4.668, 12.636], [1.453, 8.596, 7.576], [3.56, 4.339, 5.633], [8.006, 8.078, 10.618], [3.37, 10.364, 7.462], [0.091, 7.733, 10.641], [4.518, 7.212, 8.359], [3.714, 2.834, 6.32], [8.235, 2.19, 11.699], [7.909, 5.678, 15.14], [9.067, 0.924, 12.254], [4.468, 6.037, 14.084], [9.608, 1.33, 13.712], [0.694, 0.934, 10.012], [4.106, 1.599, 11.091], [3.457, 1.497, 5.39], [0.397, 9.814, 22.722], [3.902, 2.04, 22.93], [5.591, 8.656, 21.109], [6.089, 4.946, 16.939], [4.272, 8.839, 18.848], [7.4, 0.567, 24.311], [5.669, 3.414, 21.101], [7.396, 9.813, 22.724], [3.037, 5.408, 14.594], [5.743, 5.979, 20.973], [2.588, 5.44, 17.239], [5.648, 6.974, 24.742], [7.433, 4.737, 20.661], [3.9, 0.566, 24.31], [9.121, 2.129, 19.234], [7.435, 10.089, 20.59], [2.137, 2.225, 19.413], [2.148, 8.405, 23.207], [9.149, 3.158, 23.226], [9.147, 4.532, 24.696], [2.15, 1.717, 24.746], [9.079, 7.415, 19.33], [5.649, 8.404, 23.206], [0.429, 10.036, 20.597], [5.74, 2.12, 19.437], [0.518, 10.227, 17.221], [5.726, 7.447, 19.52], [3.988, 4.894, 20.661], [3.874, 10.036, 20.576], [7.398, 5.824, 24.321], [3.898, 5.824, 24.32], [5.68, 0.652, 20.89], [9.148, 6.973, 24.742], [5.647, 9.778, 24.674], [7.353, 0.904, 19.002], [2.146, 4.532, 24.695], [5.65, 3.156, 23.227], [0.638, 6.477, 15.3], [2.21, 5.908, 20.559], [7.411, 3.382, 19.172], [0.398, 5.823, 24.32], [4.042, 3.558, 19.152], [3.896, 4.564, 22.741], [0.399, 0.567, 24.31], [9.127, 3.42, 21.077], [0.348, 3.412, 19.192], [7.363, 8.645, 19.146], [0.397, 4.565, 22.74], [5.648, 4.532, 24.695], [7.399, 4.566, 22.74], [2.128, 8.682, 20.817], [0.399, 2.042, 22.931], [9.151, 9.777, 24.675], [2.147, 6.973, 24.74], [9.181, 0.719, 20.736], [3.899, 7.288, 22.925], [0.398, 7.287, 22.923], [9.149, 8.403, 23.207], [1.714, 8.34, 17.159], [9.097, 5.963, 20.811], [2.15, 3.156, 23.227], [9.15, 1.716, 24.748], [7.398, 7.287, 22.924], [7.4, 2.042, 22.932], [7.338, 6.068, 18.943], [3.964, 1.017, 19.141], [0.371, 4.832, 20.584], [5.651, 1.716, 24.749], [2.15, 9.779, 24.675], [2.191, 3.452, 21.066], [9.183, 8.66, 21.067], [3.894, 9.812, 22.722], [3.896, 3.95, 16.906], [5.55, 4.8, 14.266], [0.516, 0.925, 18.996], [5.294, 2.122, 17.28], [2.208, 7.179, 18.662], [0.266, 6.249, 19.003], [9.425, 1.501, 17.131], [4.166, 3.642, 9.435], [3.024, 3.807, 12.025], [2.354, 2.781, 17.422], [4.24, 6.195, 18.98], [4.365, 0.203, 16.778], [3.65, 1.976, 15.252], [7.372, 8.392, 15.365], [0.998, 1.285, 15.591], [2.866, 10.048, 14.845], [9.321, 7.593, 15.171], [2.156, 0.704, 20.861], [10.002, 9.458, 15.734], [7.697, 3.133, 14.755], [2.386, 1.071, 14.542], [9.729, 2.644, 15.381], [8.8, 6.959, 17.244], [2.491, 0.134, 17.378], [4.05, 5.298, 10.815], [7.718, 5.426, 17.129], [10.41, 8.999, 18.844], [2.161, 1.383, 12.84]]}, "structure_after_r2SCAN": {"cell_angstrom": [10.5, 10.5, 30.0], "elements": "Si O O O O Si O Si O O O O O O O O Si O O O O Si Si O Si Si Si Si O O O O O O O O O Si O O O Si Si O O O Si O Si Si Si Si O O Si O O O O O O O Si Si O O Si Si O Si O O O O O O O Hf O O O O O O Hf Hf Hf Hf Hf Hf Hf O O Hf Hf Hf Hf Hf Hf Hf Hf Hf Hf O O O O O Hf O O O Hf O O Hf O O O O O O O O O O O O O Hf O O Hf O O O O O Hf O O O O O Pa O O O Pa O O O O O O Pa O O O O Pa O O O V Pa O O Pa V O O", "tags": "0000011001100101111111111000100010000001101111100111010010010100111111102211121211121211122221211111122122122111212211122212221222112222111221121111111111111111111111111111", "positions_angstrom": [[9.438, 1.567, 7.387], [3.667, 6.087, 7.546], [10.252, 8.343, 5.767], [7.912, 2.169, 7.54], [0.241, 3.894, 8.668], [0.934, 6.408, 11.255], [9.446, 4.312, 16.973], [0.986, 3.529, 7.295], [6.335, 0.138, 7.302], [5.182, 7.294, 14.889], [6.068, 3.417, 11.204], [3.45, 8.221, 9.07], [4.907, 9.695, 5.41], [1.588, 2.14, 10.615], [9.073, 8.654, 8.266], [0.829, 4.125, 14.448], [7.426, 4.597, 14.246], [4.76, 6.226, 12.517], [10.512, 5.083, 11.036], [6.572, 8.326, 12.93], [2.297, 6.18, 10.426], [7.989, 8.647, 12.174], [7.687, 3.634, 11.433], [1.309, 6.356, 12.836], [9.775, 4.782, 9.628], [6.342, 1.71, 7.657], [2.511, 9.424, 8.48], [1.383, 8.343, 5.97], [8.037, 10.262, 12.286], [2.467, 2.821, 7.417], [5.47, 8.047, 7.35], [5.261, 2.635, 6.841], [8.357, 4.098, 10.037], [9.355, 0.16, 6.606], [1.267, 4.969, 6.621], [10.402, 2.577, 6.531], [9.43, 6.233, 9.007], [3.481, 10.419, 5.822], [10.253, 1.352, 8.781], [1.737, 10.262, 9.596], [5.312, 6.445, 9.516], [2.72, 5.62, 6.3], [2.784, 2.223, 11.711], [9.204, 7.997, 13.03], [6.054, 1.653, 9.243], [5.63, 9.854, 15.121], [1.583, 5.556, 14.26], [7.583, 8.795, 6.021], [6.082, 9.27, 6.486], [5.124, 2.458, 10.23], [6.253, 8.48, 14.524], [9.335, 7.735, 9.609], [2.229, 6.995, 5.536], [10.254, 0.425, 11.229], [9.071, 9.065, 6.677], [2.196, 9.582, 5.251], [7.742, 4.726, 12.643], [1.453, 8.596, 7.576], [3.56, 4.339, 5.633], [8.111, 8.118, 10.633], [3.37, 10.364, 7.462], [0.184, 7.725, 10.586], [4.518, 7.212, 8.359], [3.714, 2.834, 6.32], [8.388, 2.263, 11.826], [8.259, 5.756, 15.071], [9.147, 0.924, 12.31], [4.698, 5.974, 14.089], [9.791, 1.211, 13.759], [0.692, 0.923, 10.027], [4.151, 1.525, 11.113], [3.457, 1.497, 5.39], [1.169, 9.584, 22.716], [4.673, 1.81, 22.924], [6.344, 8.492, 21.111], [6.664, 4.982, 17.004], [5.232, 8.961, 18.783], [8.172, 0.338, 24.305], [6.42, 3.231, 21.128], [8.168, 9.584, 22.718], [3.226, 5.411, 14.494], [6.524, 5.807, 20.958], [3.562, 5.576, 17.22], [6.42, 6.745, 24.736], [8.17, 4.558, 20.67], [4.671, 0.336, 24.303], [9.779, 1.932, 19.284], [8.162, 9.92, 20.631], [2.675, 1.917, 19.269], [2.92, 8.175, 23.2], [9.921, 2.928, 23.22], [9.919, 4.302, 24.689], [2.922, 1.488, 24.74], [9.859, 7.195, 19.318], [6.421, 8.175, 23.2], [1.12, 9.785, 20.576], [6.488, 1.997, 19.452], [1.44, 9.878, 17.17], [6.514, 7.317, 19.54], [4.717, 4.719, 20.66], [4.638, 9.937, 20.6], [8.17, 5.595, 24.315], [4.67, 5.595, 24.314], [6.417, 0.501, 20.935], [9.92, 6.744, 24.735], [6.419, 9.549, 24.667], [8.068, 0.724, 19.076], [2.918, 4.302, 24.689], [6.422, 2.927, 23.221], [0.956, 6.602, 15.329], [2.868, 5.676, 20.592], [8.148, 3.252, 19.154], [1.17, 5.594, 24.313], [5.156, 3.67, 19.005], [4.668, 4.335, 22.735], [1.171, 0.338, 24.303], [9.85, 3.199, 21.09], [1.006, 3.145, 19.202], [8.184, 8.477, 19.209], [1.169, 4.336, 22.734], [6.42, 4.303, 24.689], [8.171, 4.337, 22.734], [2.948, 8.448, 20.739], [1.171, 1.813, 22.925], [9.923, 9.547, 24.668], [2.919, 6.744, 24.734], [9.926, 0.482, 20.802], [4.671, 7.058, 22.918], [1.169, 7.058, 22.917], [9.921, 8.174, 23.2], [2.909, 8.476, 17.204], [9.86, 5.749, 20.795], [2.922, 2.927, 23.22], [9.921, 1.487, 24.742], [8.17, 7.058, 22.917], [8.172, 1.813, 22.926], [8.093, 5.927, 18.953], [4.669, 1.014, 19.264], [1.108, 4.587, 20.573], [6.423, 1.487, 24.742], [2.922, 9.55, 24.668], [3.026, 3.2, 20.94], [10.002, 8.408, 21.039], [4.666, 9.583, 22.715], [4.673, 3.881, 16.877], [5.78, 4.77, 14.47], [1.011, 0.619, 18.865], [5.985, 1.828, 17.283], [2.879, 7.034, 18.735], [0.997, 5.958, 18.925], [9.69, 1.774, 17.177], [4.246, 3.583, 9.479], [3.127, 3.774, 12.018], [3.08, 2.994, 17.575], [4.832, 6.306, 19.241], [4.932, 0.054, 16.96], [4.102, 1.855, 15.394], [7.626, 8.371, 15.36], [1.368, 1.418, 15.796], [2.918, 10.016, 15.116], [9.624, 7.696, 15.097], [2.782, 0.456, 20.775], [10.503, 9.374, 15.928], [7.961, 3.192, 14.791], [2.712, 1.095, 14.761], [9.991, 2.596, 15.405], [9.297, 7.0, 17.174], [3.073, 0.492, 17.56], [4.121, 5.241, 10.8], [8.307, 5.462, 17.104], [11.376, 8.6, 18.807], [2.395, 1.402, 13.051]]}, "run_times": ["melt and quench of 2 cells with the learned potential PET-MAD, 64 runs (172 atoms): 1,989 to 6,439 s each on 4 vCPUs (AMD EPYC, Intel Xeon).", "r²SCAN relaxation, 128 runs (172 atoms): 423 to 2,079 s each on 16 vCPUs (AMD EPYC, Intel Xeon).", "HSE06 single point, 4 runs (172 atoms): 623 to 1,666 s each on 16 vCPUs (AMD EPYC, Intel Xeon)."]}